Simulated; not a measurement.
{"formula": "CaFeOSe", "space_group": "Cmc2_1", "property": "electronic permittivity and Born charges", "method": {"name": "HSE06 perturbation theory, with the ions held, on the structure from r²SCAN, in its magnetic order", "program": "dft", "known_error": "In our tests of HSE06 on 15 magnetic insulators, beside four in which it gave no value or didn't finish, the electronic permittivity was typically 6% from the measured one, and no crystal's mean error was much over 10%, except in two compounds of Eu, whose values were 20 and 51% too high."}, "notes": ["The indices and the reflectance, at normal incidence, hold well below the gap and above the vibrations, and the polarisability is by Clausius and Mossotti's relation. A single permittivity is a mean over directions, and the single index and the reflectance follow from the mean electronic permittivity. The principal indices are listed lowest first, and the birefringence is their spread.", "Tensors have x along a and y in the plane of a and b, and a Born tensor is that of the atom at its site's listed position, with a row for each direction of the field.", "The structure's stability wasn't tested in HSE06.", "The remaining notes are on the crystal's structure and ground state.", "r²SCAN can choose the wrong magnetic order, or give one to a crystal that really has none.", "r²SCAN puts the magnetic metals Cr, Fe and Co too low in energy beside many of their compounds, so this crystal's energy above the hull may be too high."], "caution": "Some of these results are doubtful; see the notes after them.", "values": {"electronic_permittivity": 4.9, "refractive_index": 2.21, "principal_refractive_indices": [2.16, 2.185, 2.296], "birefringence": 0.136, "reflectance_below_the_gap": 0.143, "electronic_polarisability_Å3_per_formula_unit": 10.1, "electronic_permittivity_tensor": [[5.27, 0, 0], [0, 4.67, 0], [0, 0, 4.77]], "born_charges_e": [{"site": "Ca", "mean": 2.48, "tensor": [[2.53, 0, 0], [0, 2.45, 0.1], [0, 0.23, 2.45]]}, {"site": "Fe", "mean": 1.88, "tensor": [[1.53, 0, 0], [0, 1.83, -0.23], [0, -0.46, 2.28]]}, {"site": "O", "mean": -2.36, "tensor": [[-1.88, 0, 0], [0, -2.45, -0.49], [0, -0.28, -2.74]]}, {"site": "Se", "mean": -2.0, "tensor": [[-2.17, 0, 0], [0, -1.83, 0.1], [0, 0.03, -2.0]]}]}, "structure": {"cell": {"a": 3.907, "b": 13.053, "c": 5.897}, "sites": [["Ca", "4a", 0, 0.168, 0], ["Fe", "4a", 0, 0.4571, 0.1395], ["O", "4a", 0, 0.4253, 0.4539], ["Se", "4a", 0, 0.1532, 0.4969]], "relaxed_in": "r²SCAN", "starting_structure": "a calculated one from the Open Quantum Materials Database"}, "ground_state": {"method": "r²SCAN", "program": "dft", "energy_above_hull_meV_per_atom": 45, "magnetic_order": "antiferromagnetic"}, "notes_on_the_results": {"notes": ["Where the gap without exact exchange is narrow or closed, as it is here, HSE06's electronic permittivity can be far off.", "The remaining notes are on the crystal's structure and ground state.", "Without a U, the gap in r²SCAN of a compound with moments on an open d shell can be several times too narrow."]}, "run_times": {"this_property": ["HSE06 single point (8 atoms, 48 k-points, spin-polarised): 39 s on 16 vCPUs (AMD EPYC).", "HSE06 DFPT permittivity and Born charges with their ground state (8 atoms, 48 k-points, 192-point k-mesh for the field's response in a reduced basis, 320-point k-mesh for the sum of the electric susceptibility, 12-point k-mesh for the exact exchange in that response, spin-polarised): 57 min on 32 vCPUs (Intel Xeon).", "Together these used 31 vCPU-hours."]}}